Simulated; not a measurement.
{"formula": "Ni2V3W(PO4)6", "space_group": "P1", "property": "relaxed structure and formation energy", "method": {"name": "r²SCAN+U (U = 2.4 eV on Ni, 1 eV on V and 3 eV on W)", "program": "dft", "known_error": "On oxides and halides with a U in our tests, it missed measured formation enthalpies by 0.03 eV per atom and volumes by 1% on average. Its competing phases and elements may have used any of our builds. Put on one zero, their energies agreed within 0.13 meV per atom in nine of ten, but about one magnetic run in fifty ended in another state."}, "notes": ["A learned potential took the relaxation's first steps, and DFT finished it. No distortion of lower symmetry was looked for, except any that an order of spins or orbitals brings, so the crystal may be unstable against one.", "The values with spin–orbit coupling rest on a further run, with no atom moved and the spins started along c. All the others leave it out.", "The hull is built from a list of measured and predicted phases of these elements, in the same method. Most of those were relaxed by a learned potential and then loosely by DFT, which in a few left the potential's cell as it was.", "The energies of the metals with a U, and of O₂, F₂ and Cl₂, each have a shift that is fitted to measured formation enthalpies.", "A label such as Ni1 counts that element's sites, in the structure's order.", "The formation energy is relative to Ni's fitted energy, V's fitted energy, W's fitted energy, black P (measured enthalpies usually start from red P or else from white P, which lies higher) and O₂'s fitted energy.", "Our list of phases has no other structure of this formula, so none was compared.", "The relaxed crystal is itself among the listed phases, one from the Materials Project.", "The formation energy isn't corrected for spin–orbit coupling.", "The gap in r²SCAN+U may be too narrow, but a U on Mo or W can also open a gap in a crystal that is really a metal.", "The magnetic orders were compared without spin–orbit coupling, which is strong on W, and can change which is lowest.", "r²SCAN+U can choose the wrong magnetic order, or give one to a crystal that really has none.", "With a U, an order of the d orbitals can distort a crystal far more than it really does."], "caution": "Some of these results are doubtful; see the notes after them.", "values": {"formation_energy_eV_per_atom": -2.346, "energy_above_hull_meV_per_atom": 36, "band_gap_eV": 1.3, "gap_is_direct": false, "least_direct_gap_eV": 1.39, "density_g_per_cm3": 3.9, "volume_Å3_per_atom": 12.1, "magnetic_order": "ferrimagnetic", "kind_of_order_is_decided_in_this_method": false, "net_moment_μB_per_formula_unit": 1.0, "band_gap_with_spin_orbit_eV": 1.16, "dimensions_of_bonding": 3, "is_polar": true, "nearest_neighbours_Å": {"P–O": 1.49, "W–O": 1.91, "V–O": 1.92, "Ni–O": 2.08}, "neighbours": {"Ni1": "6 O at 2.10 to 2.15 Å [NiO₆ octahedron, angles 75 to 106°]", "Ni2": "6 O at 2.08 to 2.25 Å", "V1, V2 and V3": "6 O at 1.92 to 2.07 Å [VO₆ octahedron, angles 79 to 98°]", "W": "6 O at 1.91 to 2.01 Å [WO₆ octahedron, angles 80 to 99°]", "P1, P2, P3, P4, P5 and P6": "4 O at 1.49 to 1.60 Å", "O1, O4, O5, O8, O9, O13, O16, O20 and O24": "1 P at 1.49 to 1.51 Å and 1 V at 1.92 to 1.99 Å (P–O–V 150 to 157°)", "O2, O3, O6, O7, O11, O15, O18, O22 and O23": "1 P at 1.53 to 1.55 Å, 1 V at 2.01 to 2.07 Å and 1 Ni at 2.08 to 2.15 Å", "O10, O14 and O19": "1 P at 1.59 to 1.60 Å, 1 W at 2.00 to 2.01 Å and 1 Ni at 2.19 to 2.25 Å", "O12, O17 and O21": "1 P at 1.57 Å and 1 W at 1.91 to 1.92 Å (P–O–W 152 to 154°)"}, "shortest_distances_of_other_pairs_Å": {"Ni–V": 2.85, "Ni–W": 2.98}, "lowest_mixture_of_other_formulas": [{"formula": "VPO4", "space_group": "Cmcm", "share_of_atoms": 0.5, "formation_energy_eV_per_atom": -2.574, "structure_is_from": "the Materials Project"}, {"formula": "Ni2P2O7", "space_group": "P2_1/c", "share_of_atoms": 0.306, "formation_energy_eV_per_atom": -2.1, "structure_is_from": "the Materials Project"}, {"formula": "WO(PO4)", "space_group": "P2_12_12_1", "share_of_atoms": 0.194, "formation_energy_eV_per_atom": -2.329, "structure_is_from": "the Materials Project"}], "energy_above_that_mixture_meV_per_atom": 36}, "structure": {"cell": {"a": 8.39, "b": 8.449, "c": 8.468, "alpha": 60.9, "beta": 61.32, "gamma": 61.31}, "sites": [["Ni", "1a", 0, 0, 0], ["Ni", "1a", 0.4996, 0.4997, 0.496], ["V", "1a", 0.1444, 0.1406, 0.1404], ["V", "1a", 0.3575, 0.3603, 0.3605], ["V", "1a", 0.8582, 0.8624, 0.8593], ["W", "1a", 0.6446, 0.6441, 0.6432], ["P", "1a", 0.0514, 0.7552, 0.4542], ["P", "1a", 0.2468, 0.5449, 0.9619], ["P", "1a", 0.4538, 0.0492, 0.7524], ["P", "1a", 0.5463, 0.9628, 0.2471], ["P", "1a", 0.7545, 0.4547, 0.0491], ["P", "1a", 0.961, 0.2482, 0.5439], ["O", "1a", 0.0001, 0.8241, 0.6096], ["O", "1a", 0.0567, 0.9101, 0.2564], ["O", "1a", 0.0918, 0.7436, 0.9417], ["O", "1a", 0.111, 0.324, 0.506], ["O", "1a", 0.1888, 0.3869, 0.9909], ["O", "1a", 0.2463, 0.5954, 0.4414], ["O", "1a", 0.257, 0.0546, 0.9059], ["O", "1a", 0.3203, 0.5043, 0.1131], ["O", "1a", 0.3893, 0.9928, 0.1854], ["O", "1a", 0.4111, 0.5658, 0.7594], ["O", "1a", 0.4439, 0.244, 0.5909], ["O", "1a", 0.5008, 0.889, 0.6785], ["O", "1a", 0.5038, 0.1119, 0.3217], ["O", "1a", 0.5641, 0.7585, 0.4119], ["O", "1a", 0.5933, 0.4427, 0.2428], ["O", "1a", 0.6103, 0.0009, 0.8232], ["O", "1a", 0.6794, 0.5001, 0.8889], ["O", "1a", 0.7457, 0.9419, 0.094], ["O", "1a", 0.757, 0.4121, 0.5655], ["O", "1a", 0.8228, 0.6125, 0.9992], ["O", "1a", 0.8899, 0.6803, 0.4984], ["O", "1a", 0.9097, 0.2583, 0.0548], ["O", "1a", 0.9416, 0.0928, 0.7435], ["O", "1a", 0.992, 0.1922, 0.3863]], "relaxed_in": "r²SCAN+U (U = 2.4 eV on Ni, 1 eV on V and 3 eV on W)", "before_relaxation": {"source": "a calculated one from the Materials Project", "space_group": "R3", "cell": {"a": 8.698, "c": 20.777}, "sites": [["Ni", "3a", 0, 0, 0], ["Ni", "3a", 0, 0, 0.4954], ["V", "3a", 0, 0, 0.1382], ["V", "3a", 0, 0, 0.3533], ["V", "3a", 0, 0, 0.6364], ["W", "3a", 0, 0, 0.8524], ["P", "9b", 0.005, 0.2952, 0.2445], ["P", "9b", 0.0357, 0.6675, 0.4101], ["O", "9b", 0.0018, 0.2003, 0.3059], ["O", "9b", 0.0105, 0.8098, 0.8059], ["O", "9b", 0.0127, 0.1804, 0.9174], ["O", "9b", 0.0176, 0.8335, 0.4217], ["O", "9b", 0.139, 0.4666, 0.8501], ["O", "9b", 0.141, 0.6748, 0.3513], ["O", "9b", 0.1657, 0.4862, 0.2364], ["O", "9b", 0.1663, 0.681, 0.7372]]}}, "notes_on_the_results": {"notes": ["The crystal's structure is within 0.1 Å of space group R3.", "The crystal's relaxation began in space group R3 with 36 atoms in the primitive cell, and didn't keep that symmetry.", "Through its 6 O, Ni1 shares faces with 2 V, and corners with 6 P. Through its 6 O, Ni2 shares faces with 1 V and 1 W, and corners with 6 P. Through its 6 O, each V shares a face with 1 Ni, and corners with 6 P. Through its 6 O, W shares a face with 1 Ni, and corners with 6 P. Through its 4 O, each P shares corners with 2 Ni, 3 V and 1 W.", "The magnetic order is undecided, since the lowest states are too close to rank with confidence.", "Occupations of the d shells' natural orbitals, out of 1 for each spin, with U = 2.4 eV on Ni and 1 eV on V and 3 eV on W: Ni2, majority 1.00 × 5 and minority 1.00 × 2, 0.99, 0.11, 0.10; Ni1, majority 1.00 × 5 and minority 1.00 × 2, 0.99, 0.11, 0.10; V2, majority 0.99, 0.98, 0.23, 0.21, 0.13 and minority 0.20, 0.19, 0.10, 0.08, 0.06; V1, majority 0.99 × 2, 0.23, 0.20, 0.13 and minority 0.20, 0.18, 0.10, 0.07, 0.06. Other sites are left out.", "The electrons with a U may settle in several states, and this is the lowest that a search found in this cell. The orbitals with a U have less symmetry than the starting structure, and the atoms were free to follow.", "The band gap runs from the top of the valence bands at the zone-boundary point k = (0.5, 0, 0.5) in the majority spin to the bottom of the conduction bands at Γ in the other. The least direct gap within one spin lies at the zone-boundary point k = (0.5, 0, 0). Here k is in the reciprocal axes of the conventional cell.", "Its band edges weren't searched for again with spin–orbit coupling, so its gap with that may be too wide."]}, "run_times": {"relaxation_and_ground_state": ["The learned potential PET-OMat, first guess at the structure, which DFT may not use (36 atoms): 18 s on 4 vCPUs (AMD EPYC).", "r²SCAN+U single point (36 atoms, 3×3×3 k-mesh, spin-polarised): 51 s on 16 vCPUs (AMD EPYC).", "r²SCAN+U search for the lowest filling of the orbitals, 3 runs (36 atoms, spin-polarised, light settings): from 89 s (8 k-points) to 32 min (9 k-points) on 4 vCPUs (AMD EPYC), summing to 51 min.", "r²SCAN+U single point, 98 runs: from 15 s (36 atoms, 3×3×3 k-mesh, light settings) to 4.9 min (72 atoms, 60 k-points, spin-polarised) on 16 vCPUs (AMD EPYC), summing to 61 min.", "r²SCAN+U relaxation, 6 runs (36 atoms, spin-polarised): from 93 s (3×3×3 k-mesh, 7 steps) to 4.3 min (120 k-points, 5 steps) on 16 vCPUs (AMD EPYC), summing to 17 min.", "r²SCAN+U single point with band energies, 4 runs (36 atoms, spin-polarised): from 38 s (3×3×3 k-mesh, bands at 19 k-points) to 3.5 min (120 k-points, bands at 122 k-points) on 16 vCPUs (AMD EPYC), summing to 9.1 min.", "r²SCAN+U+SOC single point with band energies (36 atoms, 3×3×3 k-mesh, bands at 19 k-points): 1.9 min on 16 vCPUs (AMD EPYC).", "Together these used 27 vCPU-hours."]}}